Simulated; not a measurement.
{"material": "amorphous SiO₂/largely crystalline HfO₂ with an oxide layer of 50% La and 50% Pa", "family": "dipole layers between amorphous silica and largely crystalline hafnia", "design": {"dopant": "La", "codopant": "Pa", "share": 50}, "added_cations_1e14_per_cm2": {"La": 3.63, "Pa": 3.63}, "method": "Learned potentials made this structure. NEP89 quenched the two films, and PET-MAD relaxed them, and then, with every mass set to 25 u, melted the middle of the stack at 5000 K, held it at 3200 K for 4.5 ps, cooled it to 1400 K in 9 ps and then to 100 K, and relaxed it. r²SCAN at 500 eV (PAW, Γ point, dipole correction) then relaxed it for up to 12 steps, towards 0.12 eV/Å. Atoms tagged 0 stayed where the potentials put them, and those tagged 2 moved as one body. The undoped stacks' and crystalline oxides' values were calculated beforehand in the DFT code, with the same PAW files. A threshold shift is the vacuum step of a blank, which is the same stack with a layer of HfO₂, less this stack's.", "check_against_measurements": "This method missed its check: for six elements, differences between mean shifts were 0.32 V off, where 0.25 was allowed and predicting no change gives 0.44. That supports a large change's direction, and not its size. The other quantities are unchecked. No measured shift was compared for Pa.", "limits": "There is no silicon channel, gate metal or fixed charge, and the layer was put at the interface by hand. The potentials have no explicit long-range electrostatics. PET-MAD's energies favour large dipoles more than r²SCAN's do, so it probably exaggerates differences between layers. The slab's free faces can set its gap. The melt's height is fixed by an assumed volume for each oxide, which the added thickness mostly repeats.", "note": "This is one small glass. Its step scatters from glass to glass by 0.6 to 1.2 V, depending on the layer, so only the mean of many is a prediction. A state's shares are as the DFT code divides it among the atoms, and another division would give other shares.", "zero_of_the_shifts": "The blank only adds HfO₂ to HfO₂, which should shift nothing, yet its vacuum step lies 0.26 ± 0.05 V from that of the stack with no layer, for an unknown cause. So the zero of these shifts is unsure by about that much, and those from the blank were mostly more negative than the measured ones.", "threshold_shift_of_all_cells_V": {"mean": -0.387, "standard_error": 0.07, "cells": 128, "mean_from_the_stack_with_no_layer": -0.122}, "r2SCAN": {"vacuum_step_hafnia_less_silica_eV": -2.058, "slab_gap_eV": 2.131, "highest_filled_state_shares": {"O": 0.96, "Si": 0.04, "Hf": 0.0, "Pa": 0.0, "La": 0.0}, "lowest_empty_state_shares": {"O": 0.11, "Si": 0.0, "Hf": 0.01, "Pa": 0.88, "La": 0.0}, "threshold_shift_V": 0.662, "largest_force_left_eV_per_angstrom": 0.452, "dopants": {"La": {"effective_coordination_number": 5.64, "oxygen_bond_angstrom": 2.438, "share_of_its_oxygens_on_Si": 0.32, "share_of_its_oxygens_on_Hf": 0.59}, "Pa": {"effective_coordination_number": 5.31, "oxygen_bond_angstrom": 2.19, "share_of_its_oxygens_on_Si": 0.15, "share_of_its_oxygens_on_Hf": 0.6}}, "Si_O_Si_bridges": 45, "oxygens_on_one_Si": 7, "O_O_bonds": 0}, "structure_from_the_learned_potentials": {"cell_angstrom": [10.5, 10.5, 30.0], "elements": "O O Si O Si O O O O O Si Si O O O O O O O Si O O Si O O O O O Si O O O O Si O Si O Si O O Si O O O Si O O O Si O Si Si Si Si Si O O O O O O O O O Si Si Si Si O Si O Si O O O Hf O O O O O O O Hf Hf O O O O O Hf Hf O O O O O O Hf Hf O O Hf O Hf O O Hf Hf O Hf Hf O O Hf O Hf O O Hf O O O O O O Hf O Hf O O Hf O O O Hf O Hf Hf O O Hf Hf O Pa O O O O La O O Pa La La O O O O Pa Pa O O O O O La O", "tags": "111011001000011111000100110010101011101010011011010000000011000001111111212212121112222111212211112111111221122112221222212122221122111211222112111111111111111111111111", "positions_angstrom": [[2.46, 3.306, 12.558], [10.164, 4.501, 9.671], [1.889, 0.614, 9.727], [2.556, 7.418, 8.918], [3.22, 1.905, 12.204], [8.867, 3.185, 14.963], [2.048, 0.667, 8.091], [3.734, 3.728, 6.157], [0.587, 1.354, 10.272], [0.396, 8.59, 7.873], [4.088, 7.032, 8.568], [5.14, 9.681, 7.038], [4.251, 5.845, 7.48], [3.063, 1.277, 10.686], [5.604, 10.281, 12.526], [0.164, 1.847, 12.957], [0.333, 7.296, 10.296], [0.957, 5.524, 12.292], [7.866, 5.01, 7.768], [4.957, 4.532, 6.842], [5.914, 10.472, 8.24], [8.254, 0.007, 9.401], [1.022, 4.642, 8.731], [4.654, 8.32, 7.778], [6.48, 1.423, 10.682], [6.506, 8.865, 10.428], [7.579, 8.41, 8.069], [7.849, 2.363, 8.508], [10.159, 1.126, 11.621], [9.134, 9.117, 5.996], [2.914, 0.74, 13.321], [1.551, 3.405, 7.819], [6.412, 6.022, 11.843], [1.189, 8.236, 9.221], [9.89, 10.065, 11.896], [0.262, 5.634, 10.764], [4.89, 7.968, 12.204], [7.139, 3.821, 8.588], [3.713, 5.639, 12.314], [9.204, 5.132, 5.625], [2.365, 4.912, 12.92], [6.347, 9.361, 5.963], [3.873, 10.435, 6.365], [1.854, 5.195, 9.981], [6.29, 8.866, 12.018], [7.524, 7.031, 5.882], [7.724, 4.089, 12.763], [7.236, 4.282, 10.148], [2.306, 0.413, 6.507], [1.711, 9.529, 10.05], [7.704, 5.474, 6.22], [7.001, 9.549, 9.063], [0.225, 5.644, 6.013], [2.143, 3.384, 6.277], [7.676, 8.526, 6.444], [5.615, 3.677, 8.059], [6.231, 4.824, 5.813], [2.024, 1.841, 5.774], [4.767, 6.566, 9.95], [8.881, 1.984, 11.066], [0.423, 7.21, 5.557], [0.58, 5.734, 7.607], [1.295, 9.807, 5.842], [1.266, 4.502, 5.448], [0.193, 8.676, 6.282], [4.883, 6.432, 11.553], [7.698, 5.067, 11.494], [7.918, 1.508, 9.894], [9.108, 5.899, 11.436], [7.58, 3.123, 14.032], [7.197, 1.643, 13.381], [6.085, 1.342, 12.243], [9.126, 6.924, 22.717], [10.375, 8.024, 20.087], [7.377, 9.677, 24.49], [5.63, 8.388, 24.111], [7.192, 1.791, 17.104], [2.131, 4.404, 22.527], [4.106, 4.564, 16.528], [3.881, 1.994, 24.549], [9.462, 2.729, 19.278], [2.014, 8.3, 13.332], [0.472, 1.042, 17.007], [9.133, 3.145, 24.115], [0.378, 0.56, 23.016], [5.635, 4.396, 22.53], [0.382, 1.994, 24.544], [4.792, 2.277, 12.448], [0.185, 0.391, 20.815], [7.352, 8.414, 20.089], [9.128, 8.389, 24.109], [9.023, 4.476, 20.316], [3.874, 9.678, 24.485], [7.378, 7.236, 24.537], [4.077, 0.403, 20.922], [1.971, 2.415, 19.504], [8.869, 7.915, 17.4], [7.39, 5.727, 20.784], [7.378, 5.805, 23.011], [7.465, 6.949, 18.69], [7.5, 8.502, 12.973], [4.21, 8.64, 19.46], [5.628, 4.492, 20.283], [4.036, 3.248, 20.715], [2.266, 4.298, 20.402], [3.876, 7.238, 24.537], [3.879, 4.434, 24.482], [0.321, 1.32, 19.013], [9.181, 9.47, 20.453], [0.374, 9.68, 24.481], [3.877, 5.807, 23.011], [9.465, 6.015, 16.467], [8.906, 5.503, 18.586], [7.383, 1.992, 24.552], [3.879, 0.56, 23.023], [0.38, 4.435, 24.478], [3.954, 1.708, 19.45], [5.632, 9.647, 22.532], [2.129, 6.927, 22.713], [5.633, 3.142, 24.117], [2.132, 1.674, 22.728], [7.294, 3.238, 20.378], [5.628, 6.921, 22.72], [4.908, 7.772, 15.172], [2.126, 9.65, 22.527], [9.131, 4.399, 22.527], [2.132, 3.146, 24.113], [5.632, 1.671, 22.735], [5.224, 6.212, 16.678], [9.028, 0.145, 18.767], [9.129, 1.675, 22.731], [7.38, 0.557, 23.024], [3.658, 1.305, 17.455], [0.412, 5.184, 20.853], [6.245, 3.441, 14.955], [2.128, 8.39, 24.106], [3.773, 5.722, 20.866], [5.675, 9.596, 20.45], [0.378, 5.809, 23.005], [7.383, 4.433, 24.485], [9.123, 9.65, 22.53], [7.478, 1.636, 19.111], [2.149, 5.491, 16.628], [0.379, 7.239, 24.533], [0.397, 9.326, 16.8], [5.164, 10.487, 15.704], [5.744, 5.796, 18.687], [9.839, 9.527, 15.149], [6.08, 8.212, 17.519], [0.494, 2.545, 14.977], [3.451, 7.153, 17.266], [1.69, 9.525, 18.438], [5.323, 2.255, 16.427], [10.039, 8.059, 12.775], [7.494, 8.499, 15.406], [2.237, 5.038, 14.533], [0.801, 7.074, 16.684], [5.695, 0.355, 18.862], [7.365, 0.415, 20.865], [3.576, 9.235, 13.942], [4.207, 9.297, 17.321], [9.151, 6.883, 14.751], [2.533, 9.522, 15.84], [2.123, 5.269, 18.685], [7.241, 6.122, 16.5], [5.465, 2.944, 18.69], [2.07, 7.585, 19.855], [0.383, 4.517, 16.471]]}, "structure_after_r2SCAN": {"cell_angstrom": [10.5, 10.5, 30.0], "elements": "O O Si O Si O O O O O Si Si O O O O O O O Si O O Si O O O O O Si O O O O Si O Si O Si O O Si O O O Si O O O Si O Si Si Si Si Si O O O O O O O O O Si Si Si Si O Si O Si O O O Hf O O O O O O O Hf Hf O O O O O Hf Hf O O O O O O Hf Hf O O Hf O Hf O O Hf Hf O Hf Hf O O Hf O Hf O O Hf O O O O O O Hf O Hf O O Hf O O O Hf O Hf Hf O O Hf Hf O Pa O O O O La O O Pa La La O O O O Pa Pa O O O O O La O", "tags": "111011001000011111000100110010101011101010011011010000000011000001111111212212121112222111212211112111111221122112221222212122221122111211222112111111111111111111111111", "positions_angstrom": [[2.383, 3.345, 12.315], [10.144, 4.481, 9.64], [1.888, 0.612, 9.708], [2.556, 7.418, 8.918], [3.148, 1.934, 12.13], [8.578, 3.52, 15.102], [2.048, 0.667, 8.091], [3.734, 3.728, 6.157], [0.611, 1.389, 10.274], [0.396, 8.59, 7.873], [4.088, 7.032, 8.568], [5.14, 9.681, 7.038], [4.251, 5.845, 7.48], [3.096, 1.249, 10.634], [5.562, 10.341, 12.482], [0.083, 1.907, 12.923], [0.283, 7.311, 10.252], [0.846, 5.546, 12.229], [7.866, 5.01, 7.768], [4.957, 4.532, 6.842], [5.914, 10.472, 8.24], [8.223, 0.013, 9.471], [1.022, 4.642, 8.731], [4.654, 8.32, 7.778], [6.47, 1.507, 10.728], [6.405, 8.856, 10.364], [7.579, 8.41, 8.069], [7.849, 2.363, 8.508], [10.137, 1.159, 11.579], [9.134, 9.117, 5.996], [2.778, 0.82, 13.27], [1.551, 3.405, 7.819], [6.339, 6.031, 11.878], [1.189, 8.236, 9.221], [9.854, 10.114, 11.868], [0.182, 5.655, 10.702], [4.817, 8.01, 12.128], [7.139, 3.821, 8.588], [3.63, 5.666, 12.202], [9.204, 5.132, 5.625], [2.274, 4.914, 12.747], [6.347, 9.361, 5.963], [3.873, 10.435, 6.365], [1.823, 5.23, 9.974], [6.195, 8.921, 11.936], [7.524, 7.031, 5.882], [7.678, 4.132, 12.733], [7.174, 4.298, 10.141], [2.306, 0.413, 6.507], [1.688, 9.538, 10.04], [7.704, 5.474, 6.22], [7.001, 9.549, 9.063], [0.225, 5.644, 6.013], [2.143, 3.384, 6.277], [7.676, 8.526, 6.444], [5.615, 3.677, 8.059], [6.231, 4.824, 5.813], [2.024, 1.841, 5.774], [4.807, 6.566, 9.915], [8.87, 2.034, 11.049], [0.423, 7.21, 5.557], [0.58, 5.734, 7.607], [1.295, 9.807, 5.842], [1.266, 4.502, 5.448], [0.193, 8.676, 6.282], [4.833, 6.454, 11.514], [7.631, 5.111, 11.46], [7.891, 1.533, 9.908], [9.022, 5.946, 11.337], [7.344, 3.347, 14.079], [7.01, 1.803, 13.52], [6.02, 1.418, 12.267], [8.784, 6.683, 22.342], [10.192, 8.149, 19.27], [7.034, 9.436, 24.116], [5.287, 8.147, 23.736], [6.795, 1.573, 16.683], [1.788, 4.163, 22.153], [3.823, 4.111, 16.317], [3.538, 1.753, 24.175], [9.03, 2.589, 18.84], [1.943, 8.358, 12.919], [0.279, 0.593, 16.908], [8.79, 2.905, 23.74], [0.036, 0.319, 22.642], [5.292, 4.155, 22.156], [0.04, 1.753, 24.169], [4.708, 2.322, 12.46], [-0.173, 0.229, 20.48], [7.098, 8.197, 19.706], [8.785, 8.148, 23.735], [8.67, 4.28, 19.954], [3.531, 9.438, 24.11], [7.035, 6.996, 24.163], [3.714, 0.131, 20.53], [1.584, 2.229, 19.142], [8.636, 7.64, 17.055], [7.059, 5.52, 20.407], [7.036, 5.564, 22.636], [7.16, 6.683, 18.313], [7.457, 8.545, 12.806], [4.108, 8.12, 19.279], [5.278, 4.254, 19.88], [3.688, 2.996, 20.282], [1.919, 4.069, 20.049], [3.533, 6.998, 24.162], [3.536, 4.193, 24.108], [-0.106, 1.205, 18.746], [8.822, 9.302, 20.024], [0.032, 9.439, 24.107], [3.534, 5.566, 22.636], [9.176, 5.551, 16.072], [8.658, 5.284, 18.237], [7.04, 1.751, 24.177], [3.537, 0.319, 22.648], [0.038, 4.194, 24.104], [3.56, 1.442, 19.047], [5.29, 9.406, 22.158], [1.787, 6.686, 22.338], [5.29, 2.902, 23.743], [1.789, 1.434, 22.354], [6.935, 3.03, 20.03], [5.286, 6.68, 22.346], [4.798, 7.378, 14.839], [1.784, 9.409, 22.152], [8.788, 4.158, 22.153], [1.789, 2.905, 23.738], [5.289, 1.43, 22.361], [5.067, 5.808, 16.123], [8.628, 0.007, 18.424], [8.787, 1.434, 22.356], [7.038, 0.317, 22.649], [3.297, 1.271, 17.014], [0.064, 5.023, 20.512], [5.952, 3.764, 14.893], [1.785, 8.15, 23.732], [3.473, 5.469, 20.536], [5.376, 9.352, 20.098], [0.035, 5.568, 22.631], [7.041, 4.192, 24.111], [8.78, 9.409, 22.156], [7.055, 1.453, 18.726], [1.943, 5.236, 16.384], [0.036, 6.998, 24.158], [0.144, 8.824, 16.718], [4.688, 10.124, 15.315], [5.523, 5.414, 18.244], [9.674, 9.293, 15.036], [5.82, 7.857, 17.178], [0.085, 2.142, 15.05], [3.34, 6.76, 16.897], [1.966, 9.107, 18.111], [4.923, 2.141, 16.063], [9.997, 8.05, 12.677], [7.293, 8.224, 15.145], [2.214, 5.056, 14.356], [0.52, 6.711, 16.386], [5.26, 0.032, 18.448], [7.02, 0.219, 20.483], [3.428, 9.223, 13.747], [3.897, 8.841, 17.071], [8.968, 6.629, 14.462], [2.223, 8.994, 15.582], [1.848, 5.16, 18.454], [7.069, 5.847, 16.18], [5.152, 2.615, 18.336], [1.904, 7.418, 19.762], [0.277, 4.13, 16.265]]}, "run_times": ["melt and quench of 2 cells with the learned potential PET-MAD, 64 runs (168 atoms): 1,933 to 6,230 s each on 4 vCPUs (AMD EPYC, Intel Xeon).", "r²SCAN relaxation, 128 runs (168 atoms): 371 to 2,107 s each on 16 vCPUs (AMD EPYC, Intel Xeon).", "HSE06 single point, 4 runs (168 atoms): 621 to 896 s each on 16 vCPUs (AMD EPYC, Intel Xeon)."]}